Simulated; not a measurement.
{"formula": "Ga3PSe3", "space_group": "Pmn2_1", "property": "dielectric response", "method": {"name": "r²SCAN perturbation theory, at 0 K", "program": "dft", "known_error": "In our tests against measurements, in r²SCAN, electronic permittivities of main-group and closed-shell compounds were typically 4% too high (65 crystals), and static ones under 20 were 4% off (85, mostly measured at room temperature)."}, "notes": ["In our tests on crystals that have gaps under 1.5 eV and no Pb or Bi, the electronic permittivity was up to 40% off.", "The indices and the reflectance, at normal incidence, hold well below the gap and above the vibrations, and the polarisability is by Clausius and Mossotti's relation. A single permittivity is a mean over directions, and the single index and the reflectance follow from the mean electronic permittivity. The principal indices are listed lowest first, and the birefringence is their spread.", "Tensors have x along a and y in the plane of a and b, and a Born tensor is that of the atom at its site's listed position, with a row for each direction of the field. An element's sites are numbered in the structure's order.", "The listed frequencies are harmonic, at Γ and transverse, with each degenerate set given once. Stability away from Γ wasn't calculated.", "The static permittivity is for a cell that keeps its shape, so it leaves out any part from a piezoelectric strain.", "The remaining notes are on the crystal's structure and ground state.", "The gap in r²SCAN is typically 20 to 30% too narrow, by our tests."], "caution": "Some of these results are doubtful; see the notes after them.", "values": {"static_permittivity": 10.6, "electronic_permittivity": 7.5, "ionic_permittivity": 3.11, "refractive_index": 2.74, "principal_refractive_indices": [2.724, 2.74, 2.75], "birefringence": 0.026, "reflectance_below_the_gap": 0.216, "electronic_polarisability_Å3_per_formula_unit": 27.1, "static_permittivity_tensor": [[12.1, 0, 0], [0, 9.92, 0], [0, 0, 9.78]], "electronic_permittivity_tensor": [[7.57, 0, 0], [0, 7.51, 0], [0, 0, 7.42]], "born_charges_e": [{"site": "Ga1", "mean": 2.18, "tensor": [[2.22, 0, 0], [0, 1.94, -0.18], [0, 0.07, 2.4]]}, {"site": "Ga2", "mean": 2.74, "tensor": [[2.81, 0, 0], [0, 3.01, 0.83], [0, -0.75, 2.4]]}, {"site": "Ga3", "mean": 2.56, "tensor": [[2.74, 0, 0], [0, 2.69, -0.67], [0, 0.65, 2.26]]}, {"site": "P", "mean": -1.99, "tensor": [[-2.08, 0, 0], [0, -1.78, 0.09], [0, -0.16, -2.1]]}, {"site": "Se1", "mean": -1.9, "tensor": [[-2.46, 0, 0], [0, -1.42, -0.77], [0, -0.5, -1.83]]}, {"site": "Se2", "mean": -1.91, "tensor": [[-2.39, 0, 0], [0, -1.6, 0.77], [0, 0.63, -1.73]]}, {"site": "Se3", "mean": -1.69, "tensor": [[-0.82, 0, 0], [0, -2.84, -0.08], [0, 0, -1.4]]}], "infrared_active_frequencies_cm-1": [29, 42, 51, 68, 78, 86, 89, 100, 106, 117, 127, 130, 143, 169, 201, 202, 206, 207, 229, 233, 235, 241, 247, 278, 279, 289, 298, 347, 354, 356, 376, 384], "permittivity_that_each_adds": [0.0, 0.0, 0.48, 0.01, 0.0, 0.0, 0.01, 0.0, 0.01, 0.17, 0.02, 0.04, 0.0, 0.03, 0.0, 0.54, 0.05, 0.32, 0.19, 0.16, 0.02, 0.07, 0.03, 0.13, 0.35, 0.05, 0.0, 0.13, 0.02, 0.17, 0.05, 0.07], "other_optical_frequencies_cm-1": [43, 58, 79, 104, 202, 207, 354], "highest_polar_longitudinal_frequency_cm-1": 390}, "structure": {"cell": {"a": 3.86, "b": 15.504, "c": 5.553}, "sites": [["Ga", "2a", 0, 0.0587, 0], ["Ga", "2a", 0, 0.5683, 0.0077], ["Ga", "2a", 0, 0.8108, 0.0114], ["P", "2a", 0, 0.9368, 0.2537], ["Se", "2a", 0, 0.1916, 0.2349], ["Se", "2a", 0, 0.4329, 0.2329], ["Se", "2a", 0, 0.6889, 0.2604]], "relaxed_in": "r²SCAN", "starting_structure": "a calculated one, made by putting other elements into a structure from the Materials Project or the Crystallography Open Database and relaxing it with the learned potential PET-OMat"}, "ground_state": {"method": "r²SCAN", "program": "dft", "energy_above_hull_meV_per_atom": 6, "magnetic_order": "none"}, "notes_on_the_results": {"notes": ["The k-mesh may be coarse for the vibrations. It wasn't refined further, since a small error in their forces would change the static permittivity by under 4%.", "The least direct gap is only 1.16 eV in r²SCAN, whose gaps are usually too narrow, so the electronic permittivity and the figures that grow with it may be too large. In our tests r²SCAN's ε∞ was 7% above measurement in GaAs, but 29% in Cu₂O, whose band edge has d states.", "Of the 3.11 that the ions add to the mean permittivity, 0.54 comes from the vibration at 202 cm⁻¹ (kinetic energy 54% Se and 46% Ga), 0.48 from that at 51 cm⁻¹ (90% Se) and 0.35 from that at 279 cm⁻¹ (53% Ga and 45% Se). The polar vibrations' mean frequency, weighted by what each adds and taken over inverse squares, is 112 cm⁻¹.", "The lowest optical vibration's kinetic energy is 51% Ga and 43% Se, and the highest one's 78% P and 22% Ga."]}, "run_times": {"this_property": ["r²SCAN DFPT Γ-point phonons, permittivity and Born charges with their ground state (14 atoms, 70 k-points, 240-point k-mesh for the density and further k-points of its own for the field's response): 3.3 min on 16 vCPUs (AMD EPYC)."]}}